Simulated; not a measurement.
{"formula": "Y3Mg3RhAl2", "space_group": "P-62m", "property": "orbital make-up of the electronic states", "method": {"name": "r²SCAN, with Löwdin's projections of the states", "program": "our DFT code", "known_error": "In our tests on 61 crystals, our DFT code and VASP agreed within 0.05 eV on a centre and 1 point on a share nine times in ten, but another choice of orbitals often changes a share by 10 to 60% of itself, and typically moves a centre by 0.1 eV, or by 0.3 for an early metal's d and 0.7 for a metal's p."}, "notes": ["Our DFT code projects the states on free atoms' orbitals, made orthogonal by Löwdin's method, and our own script averages over energy, so counts and shares are approximate.", "A shell's centre is the mean energy of the middle 80% of its filled states, over all its element's atoms, and its marks are the means around their 10% and 90% points. Its count includes its share of the bonds, so a formally empty shell has one too.", "Energies are from the Fermi level, and states are counted down to −12 eV, or −17 for Y 4d and Al 3p. A shell may have gaps between its marks, so its centre is a mean and needn't be a level. Weight in a distant band can pull a mark far out, and the centre too.", "Densities of states are of both spins, and are converged to about 5%, except beside narrow peaks and in dips. Those at the Fermi level are averaged over about 0.1 eV, so beside a steep edge they take in its tail.", "The rest of the states lies in shells that aren't named, such as most elements' outer s, or in no orbital, as between the atoms. Most metals' empty p shells aren't projected on, so their neighbours' counts and shares take in part of that weight.", "The d shell of Y is wide enough to take in part of the neighbours' states, so its weight in the filled states and at the Fermi level can be too high."], "values": {"filled_shells": {"Y 4d": {"electrons_per_atom": 2.2, "centre_eV": -1.44, "lower_mark_eV": -4.1, "upper_mark_eV": -0.1}, "Rh 4d": {"electrons_per_atom": 8.8, "centre_eV": -1.95, "lower_mark_eV": -2.7, "upper_mark_eV": -1.1}, "Al 3p": {"electrons_per_atom": 2.9, "centre_eV": -1.41, "lower_mark_eV": -3.6, "upper_mark_eV": -0.2}}, "states_at_the_fermi_level_per_eV_per_atom": 0.84, "mean_states_per_eV_per_atom_in_ranges_from_the_fermi_level": {"−1.5 to 0 eV": 0.74, "−0.3 to 0 eV": 1.14, "0 to 0.3 eV": 0.59, "0 to 1.5 eV": 0.47}, "shares_at_the_fermi_level_percent": {"Y 4d": 53, "Al 3p": 21, "Rh 4d": 6, "the rest": 21}, "states_at_the_fermi_level_per_eV_per_atom_of_its_element": {"Y 4d": 1.34, "Rh 4d": 0.44, "Al 3p": 0.79}}, "structure": {"cell": {"a": 7.367, "c": 4.371}, "sites": [["Y", "3f", 0.4032, 0, 0], ["Mg", "3g", 0.7659, 0, 0.5], ["Rh", "1a", 0, 0, 0], ["Al", "2d", "1/3", "2/3", 0.5]], "relaxed_in": "r²SCAN", "starting_structure": "a calculated one from the Open Quantum Materials Database"}, "ground_state": {"method": "r²SCAN", "program": "our DFT code", "energy_above_hull_meV_per_atom": 53, "magnetic_order": "none"}, "notes_on_the_results": {"notes": ["Within 1.5 eV of the Fermi level the density of states, per eV and atom and averaged over about 0.1 eV, is highest (1.19) at −0.20 eV. It stays above half of that from −0.47 to +0.13 eV. Within 1.5 eV of the Fermi level it is lowest (0.33) at +1.10 eV."]}, "run_times": {"this_property": ["Our DFT code, r²SCAN single point with density of states (9 atoms, 288 k-points, 1,815-point k-mesh for the density of states): 12 s on 16 vCPUs (AMD EPYC)."]}}